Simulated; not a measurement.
{"formula": "RbAgPu2Cl8", "space_group": "P2/m", "property": "band gap", "method": {"name": "HSE06, without phonons or spin–orbit coupling", "program": "dft", "known_error": "We have no test on such magnets, and in our tests on four magnetic dioxides of actinides HSE06 missed the measured gap by 0.3 eV on average."}, "notes": ["Spin–orbit coupling, which is left out, splits a partly filled f shell, and may change this gap markedly.", "Coordinates of k are in the reciprocal axes of the conventional cell.", "The remaining notes are on the crystal's structure and ground state.", "A partly filled 5f shell has several states in r²SCAN, and a calculation can end in one that is up to 0.1 eV per atom above the lowest, with another gap and another ranking of the magnetic orders.", "r²SCAN puts the filled 5f levels of plutonium too high and the empty ones too low, so the real gap may be much wider than r²SCAN's, as it was by 1.5 to 2 eV in our tests of three dioxides.", "r²SCAN+rVV10 can choose the wrong magnetic order, or give one to a crystal that really has none."], "caution": "The crystal's structure or ground state is in some doubt; see the notes after the results.", "structure": {"cell": {"a": 6.715, "b": 8.653, "c": 6.223, "beta": 95.37}, "sites": [["Rb", "1a", 0, 0, 0], ["Ag", "1b", 0, 0.5, 0], ["Pu", "2l", 0.5, 0.2588, 0.5], ["Cl", "2m", 0.2744, 0, 0.599], ["Cl", "2n", 0.2702, 0.5, 0.6295], ["Cl", "4o", 0.2688, 0.2836, 0.1297]], "relaxed_in": "r²SCAN+rVV10", "starting_structure": "a calculated one from the Alexandria database"}, "values": {"band_gap_eV": 3.42, "gap_type": "indirect", "valence_top_at": "Γ", "conduction_bottom_at": "zone-boundary point k = (0.5, 0, 0)", "least_direct_gap_eV": 3.46, "least_direct_gap_at": "Γ", "band_gap_with_spin_orbit_eV": null}, "ground_state": {"method": "r²SCAN+rVV10", "program": "dft", "energy_above_hull_meV_per_atom": 99, "band_gap_eV": 1.08, "band_gap_with_spin_orbit_eV": 0.9, "magnetic_order": "antiferromagnetic"}, "notes_on_the_results": {"notes": ["HSE06 with spin–orbit coupling isn't set up here for magnets. The change that the coupling makes in r²SCAN+rVV10 would leave a gap of 3.24 eV, but what it does to this partly filled shell there needn't hold in HSE06.", "The remaining notes are on the crystal's structure and ground state.", "The ground state's moments on plutonium are the spins alone, without the orbital moments that spin–orbit coupling brings. The real moments on plutonium, and their order, may be quite different, or they may vanish."]}, "run_times": {"this_property": ["HSE06 single point with band energies, 2 runs (12 atoms, 24 k-points, bands at 4 k-points, spin-polarised): 5.1 to 5.8 min each on 16 vCPUs (Intel Xeon).", "PBEsol+U single point, 2 runs (12 atoms, 8 k-points, spin-polarised): 26 to 33 s each on 4 vCPUs (Intel Xeon).", "PBEsol+U search for the lowest filling of the orbitals (12 atoms, 8 k-points, spin-polarised, light settings): 56 s on 4 vCPUs (Intel Xeon).", "Together these used 3.0 vCPU-hours."]}}